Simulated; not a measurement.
{"material": "amorphous Zr₆₂Nb₂₂P₁₀Si₆", "nominal_atomic_percent": {"Nb": 22.0, "P": 10.0, "Si": 6.0, "Zr": 62.0}, "how_its_cells_were_made": "The learned potential PET-MAD-S 1.6 cooled 6 melts of about 100 atoms (starting temperature 2400 to 2800 K) at 26 to 31 K/ps, with its pressure corrected to DFT's, to 45% of their starting temperature, and then to 300 K in a few ps. VASP, in r²SCAN at one k-point, without spin, then relaxed each glass's atoms and volume at 0 K. So fast a quench leaves more disorder than a real glass has, and the composition may really crystallise or unmix.", "cell": "Number 3 of 6. One cell's values scatter about the glass's.", "atoms_in_the_cell": {"Nb": 22, "P": 10, "Si": 6, "Zr": 62}, "structure": {"method": "A learned potential's quench, relaxed in r²SCAN by VASP.", "cubic_cell_side_angstrom": 12.697, "positions_angstrom": {"Nb": [[6.87, 5.05, 0.58], [7.84, 11.39, 3.77], [4.74, 4.15, 2.4], [7.61, 3.39, 3.03], [8.9, 8.64, 5.4], [0.32, 2.23, 4.39], [3.05, 8.54, 10.88], [11.24, 11.31, 8.52], [9.3, 11.29, 6.32], [11.39, 5.91, 1.13], [10.65, 10.53, 3.86], [6.29, 12.31, 12.12], [11.05, 6.44, 10.05], [4.5, 6.64, 1.2], [5.5, 2.27, 0.68], [8.42, 3.33, 5.83], [5.15, 4.39, 11.32], [11.88, 12.48, 5.95], [3.84, 0.19, 12.68], [3.66, 9.61, 5.54], [11.67, 9.61, 6.44], [3.09, 8.98, 2.94]], "P": [[12.56, 4.84, 8.62], [9.02, 5.38, 1.99], [10.72, 8.54, 0.62], [11.66, 12.04, 11.04], [2.14, 0.3, 9.3], [3.33, 7.14, 6.76], [6.5, 7.73, 8.73], [9.8, 12.13, 2.12], [10.12, 2.25, 10.5], [6.79, 7.8, 1.2]], "Si": [[5.42, 11.54, 5.0], [3.82, 3.11, 7.34], [2.37, 8.1, 0.62], [8.73, 11.02, 8.85], [11.89, 8.73, 8.98], [11.25, 7.88, 4.51]], "Zr": [[10.23, 9.65, 10.92], [4.08, 11.36, 10.27], [7.57, 5.56, 10.09], [6.07, 9.06, 3.51], [1.73, 4.88, 6.62], [1.17, 0.84, 11.94], [0.17, 3.22, 1.52], [2.78, 3.34, 4.26], [9.56, 0.97, 4.38], [5.95, 7.54, 6.09], [11.4, 6.58, 6.96], [2.88, 3.33, 12.6], [8.86, 7.11, 12.25], [9.62, 4.1, 12.44], [6.79, 6.11, 3.48], [7.48, 2.42, 10.99], [5.51, 4.14, 5.48], [6.52, 3.12, 8.22], [8.19, 10.29, 0.83], [1.55, 10.98, 7.39], [7.99, 1.11, 1.35], [9.2, 8.01, 2.65], [4.23, 0.13, 7.34], [0.97, 10.66, 4.1], [4.85, 11.59, 2.37], [2.37, 5.9, 11.5], [3.7, 6.42, 4.19], [2.05, 10.81, 0.9], [10.52, 3.28, 2.88], [9.89, 4.19, 8.8], [12.38, 4.09, 11.26], [11.7, 10.93, 0.66], [12.57, 5.43, 4.06], [7.8, 5.77, 7.15], [9.17, 8.37, 8.36], [0.11, 8.39, 2.32], [4.35, 1.77, 10.24], [6.67, 10.29, 7.01], [9.37, 1.16, 7.99], [9.05, 12.42, 11.1], [1.55, 1.49, 6.91], [2.52, 1.26, 2.09], [1.77, 5.72, 1.86], [5.54, 1.43, 3.54], [1.0, 10.6, 10.41], [1.43, 7.22, 8.77], [1.91, 3.38, 9.4], [5.62, 7.32, 11.27], [11.53, 3.25, 6.44], [0.06, 7.95, 11.79], [12.26, 0.3, 2.71], [10.95, 1.28, 0.12], [6.98, 9.89, 10.52], [4.19, 9.06, 8.38], [7.02, 0.84, 6.06], [2.86, 12.67, 4.72], [1.18, 7.92, 5.4], [6.63, 0.03, 9.07], [12.25, 1.22, 9.29], [9.56, 5.65, 4.63], [4.53, 5.68, 8.65], [4.9, 9.63, 0.35]]}}, "density": {"method": "The volume that VASP's r²SCAN gave after the learned potential's quench.", "known_error": "Against 31 measured amorphous metals it was 3% high on average, and its root-mean-square error in a change was 9%.", "g_per_cm3": 6.63}, "resistivity": {"method": "Calculated by the Kubo–Greenwood formula, in r²SCAN without spin, by our plane-wave PAW DFT code, at 500 eV on a shifted 3×3×3 mesh. The formula's delta function is broadened to a half-width of 0.1 eV at 1/e of its height. The conductivity is averaged over the axes. The structure is VASP's relaxed one, with no thermal motion, so the temperature enters only by the Fermi function. Spin–orbit coupling, localisation beyond the cell, and a real sample's impurities, voids and surfaces are left out.", "known_error": "It narrowly missed our bar on 93 measured amorphous metals with under 40% of Mn, Fe and Co. It was about 10% low on average, and the root-mean-square error of the logarithm was 26% (32% among films), against 53% for one constant. By a split made afterwards, the 71 that are based on transition metals give 21% against 28%, with 83% of clearly different pairs in the right order, where our bar is 85%. All ten that measure over 300 µΩ cm came out at 0.4 to 0.7 of that. Only one of the 93 held nitrogen, and none was a boride or phosphide of an early transition metal.", "at_300_k_microohm_cm": 166.0, "at_other_broadenings_microohm_cm": {"0.05 eV": 166.0, "0.2 eV": 165.0, "0.4 eV": 157.0}, "notes_on_the_results": {"cautions": ["Among the checked alloys that were calculated at 100 to 200 µΩ cm, one constant did as well as this method (22%), so a small difference from another such alloy may not be real."]}}, "density_of_states": {"method": "Our sums over the same levels, in r²SCAN without spin, by our plane-wave PAW DFT code, each broadened by exp(−x²/s²) with s = 0.15 eV, and counting both spins.", "known_error": "It wasn't checked against measurements. A measured Sommerfeld coefficient is larger than the bare one, by the electrons' coupling to vibrations and spins.", "at_the_fermi_level_per_ev_and_atom": 0.91}, "run_times": ["r²SCAN ground state and Kubo–Greenwood sums in our DFT code (100 atoms): 322 s on 16 vCPUs (AMD EPYC)."]}